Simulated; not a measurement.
{"formula": "SrMoO4", "space_group": "Cmcm", "property": "effective masses", "method": {"name": "r²SCAN without spin–orbit coupling or phonons, as the bare bands' conductivity masses, averaged over each edge's carriers at 300 K", "program": "The DFT code and BoltzTraP2 26.3.1", "known_error": "We have no test on bands as narrow as its holes', whose masses depend strongly on the functional, and whose real carriers often hop as small polarons, while in our tests the electrons' masses of 12 semiconductors were 8% off HSE06's."}, "notes": ["A carrier's mass is the harmonic mean over directions.", "The distance to the next band is the least at one k-point, among the states within 0.1 eV of the edge.", "Coordinates of k are in the reciprocal axes of the conventional cell.", "The remaining notes are on the crystal's structure and ground state.", "In a wide-gap oxide of Ti, V, Nb, Ta, Mo or W, the gap in r²SCAN is typically 0 to 15% below the measured edge of absorption, by our tests."], "structure": {"cell": {"a": 7.632, "b": 6.79, "c": 7.669}, "sites": [["Sr", "4c", 0, 0.1236, 0.25], ["Mo", "4c", 0, 0.6313, 0.25], ["O", "8f", 0, 0.2106, 0.5669], ["O", "8g", 0.1847, 0.474, 0.25]], "relaxed_in": "r²SCAN", "starting_structure": "a calculated one from the Open Quantum Materials Database"}, "values": {"electron_mass_mₑ": 1.7, "electron_masses_by_direction_mₑ": {"along c": 1.5, "along b": 1.6, "along a": 2.0}, "electron_density_of_states_mass_mₑ": 1.6, "effective_density_of_conduction_states_at_300_K_per_cm3": 5.2e+19, "conduction_bottom_at": "zone-boundary point k = (1, 0, 0)", "distance_to_the_next_conduction_band_eV": 0.31, "hole_mass_mₑ": 4.7, "hole_masses_by_direction_mₑ": {"along a": 3.4, "along b": 4.1, "along c": 10}, "hole_density_of_states_mass_mₑ": 5.8, "effective_density_of_valence_states_at_300_K_per_cm3": 3.5e+20, "valence_top_at": "zone-boundary point k = (1, 0, 0)", "distance_to_the_next_valence_band_eV": 0.0}, "ground_state": {"method": "r²SCAN", "program": "dft", "energy_above_hull_meV_per_atom": 64, "magnetic_order": "none"}, "notes_on_the_results": {"notes": ["The remaining notes are on the crystal's structure and ground state.", "The crystal lies 64 meV per atom above another structure of this formula, one from the Materials Project in space group I4_1/a."]}, "run_times": {"this_property": ["r²SCAN single point with band energies (12 atoms, 63 k-points, bands at 55 k-points): 13 s on 4 vCPUs (AMD EPYC).", "r²SCAN single point with band energies, 4 runs (12 atoms, 63 k-points): from 8 s (bands at 95 k-points) to 17 s (bands at 320 k-points) on 16 vCPUs (AMD EPYC), summing to 48 s.", "BoltzTraP2, band interpolation and Boltzmann transport (12 atoms, 10 bands, 365 irreducible k-points): 7 s on 4 vCPUs (AMD EPYC).", "Together these used 14 vCPU-minutes."]}}